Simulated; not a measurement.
{"formula": "Ni3SiS4", "space_group": "C2", "property": "orbital make-up of the electronic states", "method": {"name": "r²SCAN, with Löwdin's projections of the states", "program": "our DFT code", "known_error": "In our tests on 61 crystals, our DFT code and VASP agreed within 0.05 eV on a centre and 1 point on a share nine times in ten, but another choice of orbitals often changes a share by 10 to 60% of itself, and typically moves a centre by 0.1 eV, or by 0.3 for an early metal's d and 0.7 for a metal's p."}, "notes": ["Our DFT code projects the states on free atoms' orbitals, made orthogonal by Löwdin's method, and our own script averages over energy, so counts and shares are approximate.", "A shell's centre is the mean energy of the middle 80% of its filled states, over all its element's atoms, and its marks are the means around their 10% and 90% points. Its count includes its share of the bonds, so a formally empty shell has one too.", "Energies are from the Fermi level, and states are counted down to −12 eV, or −17 for Si 3p and S 3p. A shell may have gaps between its marks, so its centre is a mean and needn't be a level. Weight in a distant band can pull a mark far out, and the centre too.", "Densities of states are of both spins, and are converged to about 5%, except beside narrow peaks and in dips. Those at the Fermi level are averaged over about 0.1 eV, so beside a steep edge they take in its tail.", "The rest of the states lies in shells that aren't named, such as most elements' outer s, or in no orbital, as between the atoms. Most metals' empty p shells aren't projected on, so their neighbours' counts and shares take in part of that weight.", "The remaining notes are on the crystal's structure and ground state.", "Without a U, r²SCAN can turn an insulating sulfide or selenide with moments into a metal, as r²SCAN did GaV₄S₈ in our tests, though most such metals had no gap in HSE06 either.", "r²SCAN can give a metal moments that are too large, or that the real one lacks, and can choose the wrong order."], "caution": "The crystal's structure or ground state is in some doubt; see the notes after the results.", "structure": {"cell": {"a": 11.223, "b": 5.05, "c": 5.179, "beta": 114.81}, "sites": [["Ni", "2a", 0, 0, 0], ["Ni", "4c", 0.2498, 0.9662, 0.7604], ["Si", "2b", 0, 0.4954, 0.5], ["S", "4c", 0.1214, 0.2501, 0.8521], ["S", "4c", 0.1232, 0.7351, 0.3664]], "relaxed_in": "r²SCAN", "starting_structure": "a calculated one from the Open Quantum Materials Database"}, "values": {"filled_shells": {"Ni 3d": {"electrons_per_atom": 8.7, "centre_eV": -2.16, "lower_mark_eV": -4.7, "upper_mark_eV": -0.7}, "Si 3p": {"electrons_per_atom": 2.2, "centre_eV": null, "lower_mark_eV": null, "upper_mark_eV": -2.2}, "S 3p": {"electrons_per_atom": 4.7, "centre_eV": -4.92, "lower_mark_eV": -7.2, "upper_mark_eV": -1.6}}, "states_at_the_fermi_level_per_eV_per_atom": 0.21, "mean_states_per_eV_per_atom_in_ranges_from_the_fermi_level": {"−1.5 to 0 eV": 0.83, "−0.3 to 0 eV": 0.61, "0 to 0.3 eV": 0.19, "0 to 1.5 eV": 0.33}, "shares_at_the_fermi_level_percent": {"Ni 3d": 70, "S 3p": 22, "Si 3p": 2, "the rest": 6}, "states_at_the_fermi_level_per_eV_per_atom_of_its_element": {"Ni 3d": 0.39, "Si 3p": 0.026, "S 3p": 0.09}}, "ground_state": {"method": "r²SCAN", "program": "our DFT code", "energy_above_hull_meV_per_atom": 75, "magnetic_order": "antiferromagnetic"}, "notes_on_the_results": {"notes": ["Part of Si 3p lies far down, among the s bands, which pull its lower mark down to −14.7 eV, and can pull its centre too, which comes out at −8.00 eV, so neither is given as a value.", "Within 1.5 eV of the Fermi level the density of states, per eV and atom and averaged over about 0.1 eV, is highest (1.20) at the lower end of that range. Within 1.5 eV of the Fermi level it is lowest (0.000) at the upper end of that range.", "The remaining notes are on the crystal's structure and ground state.", "The crystal's relaxation began in space group I-42m with 8 atoms in the primitive cell, and didn't keep that symmetry.", "Against the structure on which the magnetic orders were first compared, the lowest one's relaxation strains the crystal by up to 3.1% and shifts atoms by up to 0.12 Å."]}, "run_times": {"this_property": ["Our DFT code, r²SCAN single point with density of states (16 atoms, 8×8×8 k-mesh, 15×15×15 k-mesh for the density of states, spin-polarised): 9.4 min on 16 vCPUs (AMD EPYC)."]}}